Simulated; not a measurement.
{"formula": "Ba2AgZn4Ga3", "space_group": "P-4m2", "property": "plasma frequency and Fermi velocity", "method": {"name": "r²SCAN", "program": "The DFT code and BoltzTraP2 26.3.1", "known_error": "In our tests on 28 metals, its plasma frequencies missed the measured ones by 13% in the median and were mostly too high, most of all in the magnets Fe and FeSn, at 1.7 and 2.6 times the measured."}, "notes": ["BoltzTraP2 interpolated the bands from 594 irreducible k-points. The sums over the Fermi surface are at 300 K, without spin–orbit coupling. The plasma frequency is Drude's, unscreened. All electrons are taken to have one mean free path λ, which isn't calculated. Correlations that make electrons heavier are left out."], "values": {"plasma_frequency_eV": 4.16, "rms_fermi_velocity_1e5_m_per_s": 6.21, "resistivity_times_mean_free_path_1e-16_ohm_m2": 18.6, "lowest_plasma_frequency_eV": 3.1, "highest_plasma_frequency_eV": 4.6, "resistivity_times_mean_free_path_along_best_axis_1e-16_ohm_m2": 15.2, "resistivity_times_mean_free_path_along_worst_axis_1e-16_ohm_m2": 33.5}, "structure": {"cell": {"a": 4.582, "c": 10.577}, "sites": [["Ba", "2g", 0, 0.5, 0.2527], ["Ag", "1a", 0, 0, 0], ["Zn", "1c", 0.5, 0.5, 0.5], ["Zn", "1d", 0, 0, 0.5], ["Zn", "2g", 0, 0.5, 0.8751], ["Ga", "1b", 0.5, 0.5, 0], ["Ga", "2g", 0, 0.5, 0.6257]], "relaxed_in": "r²SCAN", "starting_structure": "a calculated one from the Alexandria database"}, "ground_state": {"method": "r²SCAN", "program": "dft", "energy_above_hull_meV_per_atom": 41, "magnetic_order": "none"}, "notes_on_the_results": {"notes": ["The plasma frequency is 4.60 eV in the ab plane and 3.10 along c, with a root mean square of 4.16. On their own k-mesh, these sums have 0.38 states per eV and atom at the Fermi level.", "The resistivity times λ is 15.2 × 10⁻¹⁶ Ω m² in the ab plane and 33.5 along c, with a harmonic mean of 18.6."]}, "run_times": {"this_property": ["r²SCAN single point with band energies (10 atoms, 196 k-points, bands at 40 k-points): 28 s on 4 vCPUs (AMD EPYC).", "r²SCAN single point with band energies, 6 runs (10 atoms, 196 k-points): from 16 s (bands at 228 k-points) to 35 s (bands at 320 k-points) on 16 vCPUs (AMD EPYC), summing to 2.6 min.", "BoltzTraP2, band interpolation and Boltzmann transport, 4 runs (10 atoms): from 5 s (6 bands, 40 irreducible k-points) to 9 s (6 bands, 594 irreducible k-points) on 4 vCPUs (AMD EPYC), summing to 26 s.", "Together these used 45 vCPU-minutes."]}}